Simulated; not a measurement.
{"property": "core-level binding energies and their shifts (XPS)", "surface": "hydroxylated monoclinic ZrO₂(-111), with 4.5 bridging OH per nm²", "species": "EtCOOH (propionic acid), after a reaction on the surface. It is split into C3H5O2 (bonded to the surface's Zr) and H (bonded to the surface's O). Within the adsorbate 1 O–H bond opened. Within the slab 1 Zr–O bond opened.", "structure_from": "r²SCAN+rVV10 in our DFT code relaxed it, after a search with a learned potential. That search was for the whole adsorbate and met this product on the way, so other products may lie lower, and the barrier to it wasn't calculated. In that functional it lies at -1.77 eV from the clean slab and the free adsorbate.", "series": ["Core levels of the products of the adsorption of the carboxylic acids, RCOOH, on hydroxylated monoclinic ZrO₂(-111), with 4.5 bridging OH per nm², changing the group R", "Core levels of the products of the adsorption of ethyl compounds, EtX, on hydroxylated monoclinic ZrO₂(-111), with 4.5 bridging OH per nm², changing the head group X", "Core levels of the products of the adsorption of EtCOOH on hydroxylated crystalline oxides, changing the oxide"], "slab": "The slab was cut from the bulk crystal, with 3 trilayers, of which the lowest is held. Water was split on it, at places that were sought with the learned potential PET-MAD and ranked in r²SCAN+rVV10. Its back has the same ending, which is held too. Here its cell has 18 H, 80 O, 36 Zr and 3 C in all, on 1.33 nm², which makes 0.75 of the added species per nm². Every OH bridges two Zr, whereas half of those on the like face of HfO₂ are terminal, so the two differ in their sites as well as their cation.", "definition": "A binding energy is the energy that takes one electron out of that atom's core shell, with the other electrons relaxed and the nuclei held, as in the main line of an X-ray photoelectron spectrum (XPS). It counts from the clean face's vacuum level, with the substrate's own lines held where they are on the clean face, as spectra are aligned in practice. A measured spectrum counts from the sample's Fermi level, and so lies several eV lower, so it's the distances between the lines here, the substrate's included, that compare with one. A shift is this line less the other, so that a positive one is a higher binding energy. Its initial-state part is the change in the depth of the shell's Kohn–Sham level without a hole, and its final-state part is the rest, which is negative where the hole is better screened. Satellites, multiplets and vibrations are left out.", "method": "Plane-wave PAW DFT in VASP 6.6.1, in r²SCAN, HSE06 and PBEsol, all on that one structure, with a cutoff of 450 eV, real-space projectors, Gaussian smearing of 0.05 eV, the Γ point, and the Coulomb kernel cut off across the vacuum. The PAW files are H, O, Zr_sv and C. Each energy is the difference of two self-consistent total energies, with and without the hole (ΔSCF). The hole is spherical and has no spin, and the rest of the core is frozen. The runs have no spin. The electron leaves the slab. Our own classical correction turns the thin slab, with a hole in every cell, into a thick solid with one hole. It treats the hole as a charge in a layered dielectric (after Komsa and Pasquarello, Phys. Rev. Lett. 110, 095505, 2013), whose permittivity is the slab's own answer to a field in r²SCAN. With a hole the bands' fillings are held, with few or no empty bands, so VASP's warnings of too few bands and of their order are expected. The energy is minimised until a step gains under 3 meV, or for at most 16 steps (twice, if those still gain over 30), in PBEsol from the ground state's orbitals, and then in each other functional from the last one's. That aims at the state which grows out of the ground state, though where the hole pulls an empty level down, electrons can drift into it. Charges are Bader's, from critic2, and count the hole's own. They're only a rough guide to a shift, since a hole makes its atom's basin swell, and the border between two atoms of one element moves easily. So a species' gain of Bader electrons overstates what the hole draws from the slab, most of all where its atom is bonded to the surface. A bond here is a distance within about 0.4 Å of the sum of two covalent radii.", "scale": "The calculation gives only differences, so each functional is made to match one measured line of each element, which no shift depends on: O 1s at 539.9 eV in H2O gas (as given by Ozaki et al., 2016); C 1s at 290.84 eV in CH4 gas (as given by Wang and Chong, 2025); Zr 3d5/2 at 178.8 eV from the Fermi level in zirconium (as given by the X-Ray Data Booklet), with HSE06 made to match r²SCAN on ZrCl4 gas instead. ", "known_errors": "Our lab check was on OH, water and small molecules on oxides, half of them on TiO₂. r²SCAN missed 14 measured shifts between two lines of one element in one sample by 0.30 eV on average, or 11% of their mean size (HSE06 by 0.31 eV and PBEsol by 0.29 eV), and by 1.1 at most, and had the right sign in 14 of the 14 of 0.2 eV or more. It missed 4 distances between lines of unlike elements by 0.34 eV on average, or 0.16% (HSE06 by 0.26 eV and PBEsol by 0.53 eV), and by 0.5 at most. That met our own marks. It had no case like this one, with such a species on this sort of substrate, so these values' errors may be larger. A transition metal's own line in a compound is less sure: r²SCAN missed 6 measured shifts of Ti, Cr, Fe and Co between gases by 0.45 eV on average, or 18% (HSE06 by 0.30 eV). The scale of Zr is set in a metallic crystal, and carries over to other materials less well. On such scales r²SCAN's binding energies of gases were off from measurements by -0.1 to +0.1 eV for Sn, -1.2 to -0.3 eV for Ti, -1.1 to -0.3 eV for Cr, +0.3 to +0.4 eV for Fe and +0.2 to +0.9 eV for Co (at most 0.3%), and no other element was tested. A distance between such a line and another element's has that error too, and shifts between like compounds should be surer. On the molecules by which we chose the PAW files, r²SCAN's shifts differed on average from those of all-electron PySCF, whose whole core relaxes, by 0.03 eV for O (2%; 8 molecules; 0.05 eV in the final-state part alone), 0.05 eV for C (1%; 10 molecules; 0.03 eV in the final-state part alone) and 0.05 eV for Zr (2%; 4 molecules; 0.05 eV in the final-state part alone). In tests on a few insulators and semiconductors, a line moved by 0.03 eV on average and 0.16 at most with the holes twice as far apart, at the same coverage (21 holes, in PBEsol); by 0.03 eV on average and 0.10 at most with a thicker slab (9 holes, in PBEsol); by 0.01 eV on average and 0.08 at most with a finer k-mesh (15 holes, in PBEsol); by 0.03 eV on average and 0.13 at most with a cutoff of 600 eV and exact projectors (9 holes, in r²SCAN). Between our thin slabs of one compound, the distance of the substrate's own lines from each other varies by up to about 0.4 eV (0.7 in SrTiO₃). No shift of a surface species from a free molecule was checked against measurements, and such a one also has the error of the face's vacuum level. The lines are for this coverage, and include the field of the species in the other cells. In three PBEsol tests outside metals, a quarter of the coverage moved a line by 0.14 to 0.37 eV, or 14 to 27% of the species' change to the vacuum level. A line also depends on its structure: bonds 0.02 Å shorter moved one molecule's Hf 4f by 0.22 eV.", "substrate": {"about": "Its own lines are of a hole on one atom near the clean slab's middle, which is only 5 Å under its outermost atoms, moved by their initial-state shifts to the mean of that element's atoms there.", "binding_energy_eV": {"Zr 3d5/2": {"r²SCAN": 186.1, "HSE06": 186.12, "PBEsol": 185.78}, "O 1s": {"r²SCAN": 534.66, "HSE06": 534.63, "PBEsol": 534.83}}, "standard_deviation_of_those_atoms'_levels_in_r²SCAN_eV": {"Zr": 0.05, "O": 0.22}, "electronic_permittivity_in_the_slab's_middle_in_r²SCAN": 4.9, "change_of_the_vacuum_level_from_the_clean_face's_in_r²SCAN_eV": 0.01}, "lines": [{"line": "O 1s", "atom": "O1", "which_is": "O in C3H5O2, bonded to C, and to Zr of the surface", "atoms_like_it_with_itself": 1, "bond_lengths_ang": {"C": [1.29], "surface Zr": [2.18]}, "height_over_the_clean_face's_outermost_heavy_atom_ang": 0.9, "binding_energy_eV": {"r²SCAN": 536.15, "HSE06": 536.13, "PBEsol": 536.23}, "shifts": [{"from": "the substrate's own line", "eV": {"r²SCAN": 1.49, "HSE06": 1.5, "PBEsol": 1.41}, "initial-state_part_in_r²SCAN_eV": 0.42, "final-state_part_in_r²SCAN_eV": 1.07}, {"from": "free EtCOOH's O bonded to C", "eV": {"r²SCAN": -1.9, "HSE06": -1.93, "PBEsol": -1.89}, "initial-state_part_in_r²SCAN_eV": -0.02, "final-state_part_in_r²SCAN_eV": -1.88}], "in_r²SCAN": {"bader_charge_without_and_with_the_hole_e": [-1.29, -0.75], "species'_gain_of_bader_electrons_with_the_hole": 0.21, "correction_for_the_hole's_images_already_included_eV": 2.58}}, {"line": "C 1s", "atom": "C2", "which_is": "C in C3H5O2, bonded to 2 O and C", "atoms_like_it_with_itself": 1, "bond_lengths_ang": {"O": [1.25, 1.29], "C": [1.51]}, "height_over_the_clean_face's_outermost_heavy_atom_ang": 1.4, "doubt": "Its energy was slow to settle, probably as electrons drifted into a level that the hole pulls down. So every functional's value may include some or all of that transfer, and a measured line may be split, or lie higher. ", "binding_energy_eV": {"r²SCAN": 293.14, "HSE06": 293.4, "PBEsol": 293.02}, "shifts": [{"from": "free EtCOOH's C bonded to 2 O and C", "eV": {"r²SCAN": -1.83, "HSE06": -1.79, "PBEsol": -1.85}, "initial-state_part_in_r²SCAN_eV": -0.12, "final-state_part_in_r²SCAN_eV": -1.71}], "in_r²SCAN": {"bader_charge_without_and_with_the_hole_e": [1.65, 0.48], "species'_gain_of_bader_electrons_with_the_hole": 0.21, "correction_for_the_hole's_images_already_included_eV": 2.64}}, {"line": "O 1s", "atom": "O3", "which_is": "O in C3H5O2, bonded to C", "atoms_like_it_with_itself": 1, "bond_lengths_ang": {"C": [1.25]}, "hydrogen_bonds": ["accepted from O, 2.12 Å from the H", "accepted from O, 1.58 Å from the H"], "height_over_the_clean_face's_outermost_heavy_atom_ang": 1.5, "binding_energy_eV": {"r²SCAN": 536.31, "HSE06": 536.27, "PBEsol": 536.39}, "shifts": [{"from": "the substrate's own line", "eV": {"r²SCAN": 1.65, "HSE06": 1.64, "PBEsol": 1.56}, "initial-state_part_in_r²SCAN_eV": 0.41, "final-state_part_in_r²SCAN_eV": 1.24}, {"from": "free EtCOOH's O bonded to C", "eV": {"r²SCAN": -1.75, "HSE06": -1.79, "PBEsol": -1.74}, "initial-state_part_in_r²SCAN_eV": -0.03, "final-state_part_in_r²SCAN_eV": -1.72}], "in_r²SCAN": {"bader_charge_without_and_with_the_hole_e": [-1.25, -0.72], "species'_gain_of_bader_electrons_with_the_hole": 0.2, "correction_for_the_hole's_images_already_included_eV": 2.64}}, {"line": "C 1s", "atom": "C4", "which_is": "C in C3H5O2, bonded to 2 H and 2 C", "atoms_like_it_with_itself": 1, "bond_lengths_ang": {"H": [1.09, 1.1], "C": [1.51, 1.52]}, "height_over_the_clean_face's_outermost_heavy_atom_ang": 2.1, "binding_energy_eV": {"r²SCAN": 289.87, "HSE06": 289.92, "PBEsol": 289.87}, "shifts": [{"from": "free EtCOOH's C bonded to 2 H and 2 C", "eV": {"r²SCAN": -1.56, "HSE06": -1.56, "PBEsol": -1.59}, "initial-state_part_in_r²SCAN_eV": -0.3, "final-state_part_in_r²SCAN_eV": -1.26}], "in_r²SCAN": {"bader_charge_without_and_with_the_hole_e": [0.02, -1.07], "species'_gain_of_bader_electrons_with_the_hole": 0.13, "correction_for_the_hole's_images_already_included_eV": 2.77}}, {"line": "C 1s", "atom": "C5", "which_is": "C in C3H5O2, bonded to 3 H and C", "atoms_like_it_with_itself": 1, "bond_lengths_ang": {"H": [1.09, 1.09, 1.09], "C": [1.52]}, "height_over_the_clean_face's_outermost_heavy_atom_ang": 2.2, "binding_energy_eV": {"r²SCAN": 289.56, "HSE06": 289.58, "PBEsol": 289.53}, "shifts": [{"from": "free EtCOOH's C bonded to 3 H and C", "eV": {"r²SCAN": -1.38, "HSE06": -1.37, "PBEsol": -1.42}, "initial-state_part_in_r²SCAN_eV": -0.19, "final-state_part_in_r²SCAN_eV": -1.19}], "in_r²SCAN": {"bader_charge_without_and_with_the_hole_e": [-0.01, -1.1], "species'_gain_of_bader_electrons_with_the_hole": 0.1, "correction_for_the_hole's_images_already_included_eV": 2.81}}, {"line": "Zr 3d5/2", "atom": "Zr6", "which_is": "surface Zr bonded to 6 O, and to O of the species", "atoms_like_it_with_itself": 1, "bond_lengths_ang": {"O": [2.07, 2.16, 2.18, 2.21, 2.22, 2.26], "species O": [2.18]}, "height_over_the_clean_face's_outermost_heavy_atom_ang": -1.2, "binding_energy_eV": {"r²SCAN": 186.42, "HSE06": 186.48, "PBEsol": 186.09}, "shifts": [{"from": "the substrate's own line", "eV": {"r²SCAN": 0.32, "HSE06": 0.35, "PBEsol": 0.3}, "initial-state_part_in_r²SCAN_eV": 0.23, "final-state_part_in_r²SCAN_eV": 0.09}], "in_r²SCAN": {"bader_charge_without_and_with_the_hole_e": [2.69, 2.73], "correction_for_the_hole's_images_already_included_eV": 2.28}}, {"line": "O 1s", "atom": "O7", "which_is": "surface O bonded to 2 H and Zr", "atoms_like_it_with_itself": 1, "bond_lengths_ang": {"H": [0.97, 1.02], "Zr": [2.28]}, "hydrogen_bonds": ["donated to O, 1.58 Å from the H"], "height_over_the_clean_face's_outermost_heavy_atom_ang": 0.5, "binding_energy_eV": {"r²SCAN": 537.58, "HSE06": 537.6, "PBEsol": 537.5}, "shifts": [{"from": "the substrate's own line", "eV": {"r²SCAN": 2.92, "HSE06": 2.97, "PBEsol": 2.67}, "initial-state_part_in_r²SCAN_eV": 1.22, "final-state_part_in_r²SCAN_eV": 1.7}], "in_r²SCAN": {"bader_charge_without_and_with_the_hole_e": [-1.35, -0.86], "correction_for_the_hole's_images_already_included_eV": 2.49}}], "agreement_of_the_functionals": {"shifts_whose_sign_they_agree_on": 9, "shifts_whose_sign_they_disagree_on": 0, "their_mean_span": "0.08 eV, or 5% of the shifts' mean size"}, "clean_face's_top_atoms'_binding_energies_in_r²SCAN_eV": ["O bonded to H and 2 Zr, 0.0 Å deep: 535.68", "O bonded to H and 2 Zr, 0.3 Å deep: 536.22", "Zr bonded to 7 O, 1.2 Å deep: 186.55", "O bonded to 3 Zr, 1.2 Å deep: 534.07", "Zr bonded to 6 O, 1.7 Å deep: 185.88", "O bonded to 4 Zr, 2.6 Å deep: 534.58", "Zr bonded to 7 O, 2.0 Å deep: 186.24", "O bonded to 3 Zr, 1.8 Å deep: 534.34", "O bonded to 3 Zr, 2.8 Å deep: 534.17"], "structure": {"about": "In Å, with z along the outward normal. The atoms with lines are numbered, and the rest of the species and the slab's nearest atoms follow.", "cell_ang": [[11.97, 0.0, 0.0], [-4.981, 11.115, 0.0], [0.0, 0.0, 24.0]], "atoms": ["O1 0.00 0.00 0.00", "C2 -0.75 0.90 0.53", "O3 -2.00 0.81 0.57", "C4 -0.06 2.08 1.17", "C5 -0.91 3.33 1.27", "Zr6 0.60 -0.04 -2.09", "O7 -2.37 -1.56 -0.35", "H -0.35 4.15 1.72", "H -1.25 3.66 0.28", "H -1.80 3.15 1.87", "H 0.87 2.25 0.62", "H 0.25 1.74 2.17", "H -1.43 -1.77 -0.24", "H -2.41 -0.62 0.04", "O 1.63 -0.84 -3.71", "H -3.30 2.18 -0.38", "O 2.05 1.57 -2.07", "O -0.48 1.84 -1.86", "O 2.31 -1.11 -1.20", "O -1.19 -0.02 -3.40", "O -0.39 -2.07 -1.97", "Zr -2.43 -1.62 -2.63", "H 2.71 -0.68 -0.44", "O -3.41 2.72 -1.17", "H -3.57 -4.10 -0.63", "O -4.39 -2.21 -2.28", "O -3.53 0.21 -2.45", "O 0.36 5.28 -2.10", "Zr 0.79 3.35 -2.54", "Zr 3.39 -1.87 -2.90", "O 4.14 -4.20 -0.90", "O -1.38 3.83 -3.24", "Zr -2.31 1.85 -2.85", "O -2.03 -3.59 -3.26"]}, "run_times": ["the ground state of a slab in VASP, in PBEsol and then r²SCAN and then HSE06, with its answer to a field (137 atoms): 4,015 s on 16 vCPUs (AMD EPYC).", "a core hole of a slab in VASP, in PBEsol and then r²SCAN and then HSE06, 7 runs (137 atoms): 1,508 to 2,552 s each on 16 vCPUs (AMD EPYC, Intel Xeon)."]}